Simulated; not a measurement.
{"formula": "InSe", "space_group": "R3m", "property": "a dopant's or impurity's charge states, levels and formation energy", "of": {"defect": "interstitial Ta"}, "series": ["Guests between the atoms in InSe (R3m)", "Ta between the atoms in different crystals"], "results": {"r²SCAN+rVV10": {"method": {"name": "r²SCAN+rVV10 supercell at one k-point, searched from several starting structures in PBEsol, corrected for its size, and set against HSE06's band edges, with the energies of the states that are stable or nearly so from a larger supercell of 128 atoms at four k-points", "program": "VASP 6.6.1 for the supercells and the alignment of the band edges, and our DFT code for the host's permittivities, gap in HSE06 and competing phases, with our own scripts for the search, the relaxations and the size correction", "known_error": "As it's run here, against 10 measured levels of interstitials (all in Si or Ge), this method was 0.08 eV off on average, or 7% of the gap (18% at worst), where guessing mid-gap is 27% off. Any that it didn't find in the gap (2) count as at its edge. That passed our mark. As it's run here, against 33 measured levels of 4d and 5d metals on a site (21 in Si or Ge), this method was 0.18 eV off on average, or 14% of the gap (35% at worst), and mostly too high, where guessing mid-gap is 26% off. Any that it didn't find in the gap (5) count as at its edge. That passed our mark. The tests of the method as it's run here weren't blind: the calculation, and our rules for which values count, were refined after results on those cases had been seen, though nothing was fitted to them. Formation energies were checked only for 8 interstitial 3d metals in Si, and were 0.43 eV (16%) from measured ones on average, and mostly too low.", "formation_energies": "They are VASP's, all lowered by 0.06 eV, which is our DFT code's difference from it on single points at a charge of +2, each with its own elements. That is because VASP's PAW files here are lighter."}, "values": {"host_band_gap_in_HSE06_eV": 1.16, "stable_charges": [3, 2, 1, 0, -1], "transition_levels": [{"charges": "+3/+2", "above_valence_band_eV": 0.25, "below_conduction_band_eV": 0.91}, {"charges": "+2/+1", "above_valence_band_eV": 0.87, "below_conduction_band_eV": 0.29}, {"charges": "+1/0", "above_valence_band_eV": 0.91, "below_conduction_band_eV": 0.24}, {"charges": "0/-1", "above_valence_band_eV": 0.95, "below_conduction_band_eV": 0.21}], "formation_energy_with_fermi_level_at_valence_band_top_eV": {"+4": 2.46, "+3": 1.85, "+2": 2.09, "+1": 2.96, "0": 3.88, "-1": 4.82, "-2": 6.61}, "formation_energy_with_fermi_level_in_mid_gap_eV": 3.25, "growth_for_these_energies": {"favours_the_defect": "most", "chemical_potentials_from_elements_at_0_K_eV": {"Ta": -0.36}, "in_equilibrium_with": ["elemental In", "solid InTaSe₂ from the Materials Project"]}, "unpaired_electrons": {"+3": 2, "+2": 3, "+1": 2, "0": null, "-1": 0}, "capture_of_a_carrier": {"check_of_the_relaxation_energy": {"method": "r²SCAN+rVV10 in VASP, on its own structures, corrected for each cell's size", "in_the_first_supercell_at_one_k_point_eV": 0.68, "in_128_atoms_with_four_k_points_eV": 0.7}, "charge_before": 1, "captures": "hole", "zero_phonon_line_eV": 0.87, "relaxation_energy_eV": 0.68, "mean_phonon_energy_meV": 10, "huang_rhys_factor": 66.4, "classical_barrier_to_nonradiative_capture_eV": 0.01, "emission_peak_if_radiative_eV": null, "emission_width_at_300_K_eV": null}}, "bader_charges": {"method": "Bader's partition of r²SCAN+rVV10's density in our DFT code, on VASP's structures and spins, in units of e. They are usually much smaller than formal charges.", "by_the_cell's_charge": {"+3": {"guest": 1.61, "nearest_neighbours": [{"element": "In", "count": 1, "in_the_perfect_crystal": 0.77}, {"element": "Se", "count": 6, "mean_charge": -0.86, "in_the_perfect_crystal": -0.77}]}, "+2": {"guest": 1.36, "nearest_neighbours": [{"element": "In", "count": 1, "mean_charge": 0.67, "in_the_perfect_crystal": 0.77}, {"element": "Se", "count": 6, "mean_charge": -0.87, "in_the_perfect_crystal": -0.77}]}, "+1": {"guest": 1.35, "nearest_neighbours": [{"element": "In", "count": 1, "mean_charge": 0.36, "in_the_perfect_crystal": 0.77}, {"element": "Se", "count": 6, "mean_charge": -0.84, "in_the_perfect_crystal": -0.77}]}, "0": {"guest": 1.25, "nearest_neighbours": [{"element": "In", "count": 3, "mean_charge": 0.47, "in_the_perfect_crystal": 0.77}, {"element": "Se", "count": 4, "mean_charge": -0.83, "in_the_perfect_crystal": -0.77}]}, "−1": {"guest": 1.23, "nearest_neighbours": [{"element": "In", "count": 3, "mean_charge": 0.4, "in_the_perfect_crystal": 0.77}, {"element": "Se", "count": 4, "mean_charge": -0.83, "in_the_perfect_crystal": -0.77}]}}}, "second_code": {"method": "Our DFT code repeated the stable states in r²SCAN+rVV10 as single points on VASP's structures and spins, with its own PAW files and its own energies of the elements. It then searched each for a lower electronic state, with the spin free and the atoms held. The structures, the band edges, any change in a larger supercell and any hydrogen-like estimate are taken from the first calculation, so those aren't checked.", "levels_above_valence_band": {"(+3/+2)": {"VASP_eV": 0.25, "dft_eV": 0.25, "difference_as_percent_of_the_gap": 0.6}, "(+2/+1)": {"VASP_eV": 0.87, "dft_eV": 0.9, "difference_as_percent_of_the_gap": 2.8}, "(+1/0)": {"VASP_eV": 0.91, "dft_eV": 0.93, "difference_as_percent_of_the_gap": 1.6}, "(0/−1)": {"VASP_eV": 0.95, "dft_eV": 0.96, "difference_as_percent_of_the_gap": 0.9}}, "formation_energy_from_the_elements_in_mid_gap": {"VASP_eV": 2.94, "dft_eV": 2.88, "difference_as_percent": -2.0}, "search_by_charge": {"+3": "It found no state more than 0.05 eV lower.", "+2": "It found no state more than 0.05 eV lower.", "+1": "It found no state more than 0.05 eV lower.", "0": "It found no state more than 0.05 eV lower.", "−1": "It found no state more than 0.05 eV lower."}}, "g0w0": {"method": "Our DFT code ran G₀W₀ from r²SCAN, without spin–orbit coupling, on the host's own cell, with a k-mesh of 7×7×3, and on the defect's closed shells, with the supercell's 48 sites and one k-point. A closed shell's quasiparticle gives the level with the atoms held, and our own code corrects that for the cell's size, taking its charge as a point. VASP's energy of the relaxation that follows is added where an electron leaves, and subtracted where one arrives. A level that takes several electrons at once is the mean of its steps. These levels weren't converged in the cell's size or checked against measurements, and a d or f level can depend strongly on the functional from which G₀W₀ starts.", "host's_gap_eV": 1.38, "levels": {"(0/−1)": {"r²SCAN+rVV10's_level_as_percent_of_HSE06's_gap": 82, "G₀W₀'s_level_above_its_valence_band_eV": 1.16, "as_percent_of_its_gap": 84, "steps": [{"from_charge": -1, "to_charge": 0, "G₀W₀'s_level_with_the_atoms_held_eV": 0.84, "r²SCAN+rVV10's_relaxation_energy_eV": 0.38, "change_in_a_larger_supercell_eV": -0.07}]}}}}, "HSE06": {"method": {"name": "HSE06 supercell at one k-point, with the atoms relaxed from where r²SCAN+rVV10 left them after a search in PBEsol, and also from where the other hybrid did, and corrected for its size, with r²SCAN+rVV10's changes of energy in a larger supercell of 128 atoms at four k-points", "program": "Our DFT code, after the semilocal runs in VASP 6.6.1, with our own scripts for the search, the relaxations and the size correction", "known_error": "As it's run here, against 9 measured levels of interstitials (all in Si or Ge), this method was 0.13 eV off on average, or 12% of the gap (28% at worst), where guessing mid-gap is 26% off. Any that it didn't find in the gap (2) count as at its edge. That missed our pass mark, since it lacked over a fifth of the levels. It gave no value for 1 more. As it's run here, against 33 measured levels of 4d and 5d metals on a site (21 in Si or Ge), this method was 0.12 eV off on average, or 10% of the gap (32% at worst), and mostly too high, where guessing mid-gap is 26% off. Any that it didn't find in the gap (6) count as at its edge. That passed our mark. The tests of the method as it's run here weren't blind: the calculation, and our rules for which values count, were refined after results on those cases had been seen, though nothing was fitted to them."}, "values": {"host_band_gap_eV": 1.15, "stable_charges": [3, 2, -1], "further_charges_may_be_stable": true, "transition_levels": [{"charges": "+3/+2", "above_valence_band_eV": 0.23, "below_conduction_band_eV": 0.92}, {"charges": "+2/-1", "above_valence_band_eV": 1.0, "below_conduction_band_eV": 0.14}], "capture_of_a_carrier": {"check_of_the_relaxation_energy": {"method": "r²SCAN+rVV10 in VASP, on its own structures, corrected for each cell's size", "in_the_first_supercell_at_one_k_point_eV": 0.1, "in_128_atoms_with_four_k_points_eV": 0.13}, "charge_before": 3, "captures": "electron", "zero_phonon_line_eV": 0.92, "relaxation_energy_eV": 0.1, "mean_phonon_energy_meV": null, "huang_rhys_factor": null, "classical_barrier_to_nonradiative_capture_eV": null, "emission_peak_if_radiative_eV": 0.81, "emission_width_at_300_K_eV": 0.17}}}, "DD-RSH-CAM": {"method": {"name": "DD-RSH-CAM supercell at one k-point, with the atoms relaxed from where r²SCAN+rVV10 left them after a search in PBEsol, and corrected for its size, with r²SCAN+rVV10's changes of energy in a larger supercell of 128 atoms at four k-points", "program": "Our DFT code, after the semilocal runs in VASP 6.6.1, with our own scripts for the search, the relaxations and the size correction", "known_error": "As it's run here, against 9 measured levels of interstitials (all in Si or Ge), this method was 0.23 eV off on average, or 20% of the gap (54% at worst), and mostly too high, where guessing mid-gap is 26% off. Any that it didn't find in the gap (2) count as at its edge. That missed our pass mark, since it lacked over a fifth of the levels. It gave no value for 1 more. As it's run here, against 31 measured levels of 4d and 5d metals on a site (21 in Si or Ge), this method was 0.17 eV off on average, or 13% of the gap (32% at worst), and mostly too high, where guessing mid-gap is 25% off. Any that it didn't find in the gap (6) count as at its edge. That passed our mark. It gave no value for 2 more. The tests of the method as it's run here weren't blind: the calculation, and our rules for which values count, were refined after results on those cases had been seen, though nothing was fitted to them."}, "values": {"host_band_gap_eV": 1.45, "stable_charges": [3, 2, 0, -1], "further_charges_may_be_stable": true, "transition_levels": [{"charges": "+3/+2", "above_valence_band_eV": 0.29, "below_conduction_band_eV": 1.15}, {"charges": "+2/0", "above_valence_band_eV": 1.19, "below_conduction_band_eV": 0.25}, {"charges": "0/-1", "above_valence_band_eV": 1.31, "below_conduction_band_eV": 0.14}]}}}, "formation_energy_from_the_elements_in_mid_gap": {"about": "The guest comes from its element at 0 K, and any atom that it replaces returns to its own, so no compound limits their chemical potentials. The Fermi level is in the middle of HSE06's gap, and each method has its own lowest charge there. The elements have r²SCAN's structures and magnetic orders in each method, but for weak moments and moves worth under 0.05 eV, and any change that r²SCAN found in a larger supercell is added in each. Unless it's noted otherwise, the r²SCAN and rev-vdW-DF2 values are VASP's, shifted by our DFT code's difference from it on single points in r²SCAN. The HSE06 value comes from the same code and supercells as its levels, with no dispersion forces. The rev-vdW-DF2 value comes from single points in VASP on r²SCAN's structures and spins, at each charge within 0.5 eV of the lowest in r²SCAN. HSE06's and rev-vdW-DF2's formation energies haven't been checked against measurements. The charge in mid-gap is +2 in r²SCAN+rVV10, +2 in HSE06, +1 in rev-vdW-DF2. HSE06's value rests on elemental Ta, and a hybrid is poorly suited to a metal with partly filled d bands.", "r²SCAN+rVV10": {"program": "VASP, shifted towards our DFT code", "charge": 2, "energy_eV": 2.88}, "HSE06": {"program": "our DFT code", "charge": 2, "energy_eV": 2.78, "by_charge_with_fermi_level_at_valence_band_top_eV": {"+3": 1.41, "+2": 1.63, "−1": 4.64}}, "rev-vdW-DF2": {"program": "VASP, shifted towards our DFT code", "charge": 1, "energy_eV": 2.99}, "agreement": {"on_the_sign": "they agree", "spread_eV": 0.21, "spread_as_percent_of_the_mean_size": 7}}, "explaining_quantities": {"about": "These are for the first supercell, and the charges that came out stable, except those whose energy is only an estimate. Each functional relaxes from the last one's structure, and stops once it's predicted to gain under 8 meV more (16 in r²SCAN, after its first step), so distances may be a few hundredths of an Å off its own minimum, or still the last one's. One k-point can split bonds that should be equal, by as much as 6% for a soft centre in a narrow gap, and so a splitting of that size doesn't show a real distortion. A guest's move off its site may be false too. Orbitals are Kohn–Sham ones at the supercell's one k-point, which misses the band edges, and count from that functional's own valence-band top with no correction for the cell's charge, so they aren't transition levels. The nearest atoms needn't all be bonded.", "host_band_edges_on_r²SCAN+rVV10's_structure_with_the_mean_potentials_aligned": {"r²SCAN+rVV10": {"valence_band_top_eV": 0.0, "conduction_band_bottom_eV": 0.79}, "HSE06": {"valence_band_top_eV": -0.2, "conduction_band_bottom_eV": 0.96}}, "host_static_permittivity_in_r²SCAN_principal_values": [7.6, 10.7, 10.7], "r²SCAN+rVV10": {"moments_and_shares": "within VASP's atomic spheres", "by_charge": {"+3": {"nearest_atoms_Å": {"Se": [2.66, 2.68, 2.68, 2.72, 2.74, 2.75], "In": [3.23]}, "largest_move_of_a_host_atom_Å": 0.48, "the_cell's_moment_μB": 2, "moment_on_the_guest_μB": 1.26, "highest_filled_orbital": {"eV": 0.04, "percent_on_the_guest": 68}, "lowest_empty_orbital": {"eV": 0.77, "percent_on_the_guest": 68}}, "+2": {"nearest_atoms_Å": {"Se": [2.68, 2.69, 2.7, 2.73, 2.74, 2.79], "In": [3.14]}, "largest_move_of_a_host_atom_Å": 0.42, "the_cell's_moment_μB": 3, "moment_on_the_guest_μB": 1.7, "highest_filled_orbital": {"eV": 0.6, "percent_on_the_guest": 66}, "lowest_empty_orbital": {"eV": 1.3, "percent_on_the_guest": 15}}, "+1": {"nearest_atoms_Å": {"Se": [2.63, 2.64, 2.64, 2.8, 2.88, 2.93], "In": [2.71]}, "largest_move_of_a_host_atom_Å": 0.35, "the_cell's_moment_μB": 2, "moment_on_the_guest_μB": 1.15, "highest_filled_orbital": {"eV": 0.59, "percent_on_the_guest": 65}, "lowest_empty_orbital": {"eV": 1.21, "percent_on_the_guest": 13}}, "0": {"is_settled": false, "nearest_atoms_Å": {"Se": [2.49, 2.56, 2.58, 2.73], "In": [2.76, 2.76, 2.97]}, "largest_move_of_a_host_atom_Å": 0.74, "the_cell's_moment_μB": 1, "moment_on_the_guest_μB": 0.42, "highest_filled_orbital": {"eV": 0.36, "percent_on_the_guest": 44}, "lowest_empty_orbital": {"eV": 1.08, "percent_on_the_guest": 35}}, "-1": {"nearest_atoms_Å": {"Se": [2.54, 2.56, 2.56, 2.74], "In": [2.74, 2.75, 2.77]}, "largest_move_of_a_host_atom_Å": 0.74, "the_cell's_moment_μB": 0, "highest_filled_orbital": {"eV": 0.35, "percent_on_the_guest": 33}, "lowest_empty_orbital": {"eV": 1.37, "percent_on_the_guest": 18}}}}, "HSE06": {"moments_and_shares": "Hirshfeld's and Voronoi's, in our DFT code", "by_charge": {"+3": {"nearest_atoms_Å": {"Se": [2.67, 2.68, 2.68, 2.71, 2.73, 2.74], "In": [3.23]}, "largest_move_of_a_host_atom_Å": 0.48, "the_cell's_moment_μB": 2, "moment_on_the_guest_μB": 1.5, "highest_filled_orbital": {"eV": -0.12, "percent_on_the_guest": 48}, "lowest_empty_orbital": {"eV": 1.22, "percent_on_the_guest": 51}}, "+2": {"nearest_atoms_Å": {"Se": [2.69, 2.7, 2.71, 2.75, 2.75, 2.79], "In": [3.13]}, "largest_move_of_a_host_atom_Å": 0.41, "the_cell's_moment_μB": 3, "moment_on_the_guest_μB": 2.06, "highest_filled_orbital": {"eV": 0.51, "percent_on_the_guest": 52}, "lowest_empty_orbital": {"eV": 1.71, "percent_on_the_guest": 10}}, "-1": {"nearest_atoms_Å": {"Se": [2.54, 2.56, 2.56, 2.75], "In": [2.73, 2.73, 2.75]}, "largest_move_of_a_host_atom_Å": 0.76, "the_cell's_moment_μB": 0, "highest_filled_orbital": {"eV": 0.32, "percent_on_the_guest": 25}, "lowest_empty_orbital": {"eV": 1.77, "percent_on_the_guest": 9}}}}, "DD-RSH-CAM": {"moments_and_shares": "Hirshfeld's and Voronoi's, in our DFT code", "by_charge": {"+3": {"nearest_atoms_Å": {"Se": [2.67, 2.68, 2.68, 2.71, 2.73, 2.74], "In": [3.24]}, "largest_move_of_a_host_atom_Å": 0.49, "the_cell's_moment_μB": 2, "moment_on_the_guest_μB": 1.52, "highest_filled_orbital": {"eV": -0.26, "percent_on_the_guest": 21}, "lowest_empty_orbital": {"eV": 1.49, "percent_on_the_guest": 50}}, "+2": {"nearest_atoms_Å": {"Se": [2.7, 2.7, 2.71, 2.75, 2.75, 2.79], "In": [3.14]}, "largest_move_of_a_host_atom_Å": 0.42, "the_cell's_moment_μB": 3, "moment_on_the_guest_μB": 2.11, "highest_filled_orbital": {"eV": 0.37, "percent_on_the_guest": 52}, "lowest_empty_orbital": {"eV": 2.0, "percent_on_the_guest": 10}}, "0": {"nearest_atoms_Å": {"Se": [2.61, 2.61, 2.66, 2.74, 2.85, 2.9], "In": [3.05]}, "largest_move_of_a_host_atom_Å": 1.14, "the_cell's_moment_μB": 3, "moment_on_the_guest_μB": 1.9, "highest_filled_orbital": {"eV": 0.56, "percent_on_the_guest": 13}, "lowest_empty_orbital": {"eV": 1.92, "percent_on_the_guest": 14}}, "-1": {"nearest_atoms_Å": {"Se": [2.54, 2.55, 2.56, 2.74], "In": [2.75, 2.75, 2.77]}, "largest_move_of_a_host_atom_Å": 0.74, "the_cell's_moment_μB": 0, "highest_filled_orbital": {"eV": 0.35, "percent_on_the_guest": 26}, "lowest_empty_orbital": {"eV": 1.99, "percent_on_the_guest": 8}}}}}, "structure": {"host": {"relaxed_in": "r²SCAN+rVV10", "relaxed_by": "our DFT code", "cell": {"a": 4.019, "c": 25.252}, "sites": [["In", "3a", 0, 0, 0], ["In", "3a", 0, 0, 0.1103], ["Se", "3a", 0, 0, 0.2832], ["Se", "3a", 0, 0, 0.4938]], "starting_structure": "a calculated one from the Materials Project"}, "defect_in_r²SCAN+rVV10": {"supercell_vectors_Å": [[-8.038, 2.32, -8.417], [-2.01, -8.122, -8.417], [-10.048, 1.16, 8.417]], "the_16_nearest_atoms_from_the_guest_by_charge_Å": {"+3": [["Se", -0.03, 2.17, 1.55], ["Se", 1.85, -1.08, 1.6], ["Se", -1.88, -1.09, 1.57], ["Se", 1.88, 1.08, -1.63], ["Se", -1.91, 1.07, -1.64], ["Se", 0.01, -2.24, -1.6], ["In", -0.03, 0.01, 3.23], ["In", -2.06, -1.24, -3.0], ["In", 2.05, -1.22, -3.02], ["In", -0.02, 2.38, -3.03], ["Se", -0.01, 4.59, -1.6], ["Se", 4.04, 2.31, 1.48], ["In", 2.06, 3.47, 2.74], ["Se", 3.99, -2.32, -1.61], ["In", 1.95, -3.57, 2.75], ["In", -2.13, 3.48, 2.74]], "+2": [["Se", -0.03, 2.19, 1.54], ["Se", 1.9, -1.12, 1.54], ["Se", -1.9, -1.12, 1.56], ["Se", -1.87, 1.02, -1.71], ["Se", 1.88, 1.05, -1.7], ["Se", 0.03, -2.25, -1.64], ["In", 0.0, -0.02, 3.14], ["In", -2.02, -1.28, -3.04], ["In", -0.01, 2.34, -3.1], ["In", 2.04, -1.25, -3.07], ["Se", -0.01, 4.55, -1.66], ["Se", 4.03, 2.29, 1.46], ["In", 2.06, 3.46, 2.73], ["In", -2.12, 3.45, 2.75], ["In", -4.07, 0.02, 2.73], ["In", 4.05, -0.01, 2.75]], "+1": [["Se", 0.05, 2.47, 0.88], ["Se", 2.12, -1.26, 0.94], ["Se", -2.12, -1.33, 0.85], ["In", 0.03, -0.06, 2.71], ["Se", -1.81, 0.99, -1.9], ["Se", 1.92, 1.02, -1.88], ["Se", 0.07, -2.29, -1.83], ["In", 0.04, 2.3, -3.3], ["In", -1.96, -1.3, -3.27], ["In", 2.08, -1.26, -3.26], ["In", -1.97, 3.38, 2.4], ["In", -3.94, -0.09, 2.37], ["In", 2.02, 3.43, 2.44], ["In", -1.96, -3.54, 2.37], ["In", 1.99, -3.52, 2.41], ["In", 4.0, -0.09, 2.47]], "0, not settled": [["Se", -0.04, -2.48, -0.26], ["Se", -2.02, 1.58, -0.02], ["Se", 2.06, 1.55, -0.1], ["Se", 0.03, 0.18, -2.72], ["In", 1.81, -0.88, 1.89], ["In", -1.76, -0.96, 1.9], ["In", 0.04, 2.47, 1.65], ["Se", -3.84, -2.06, 0.48], ["Se", 3.88, -2.02, 0.49], ["In", 0.0, -2.22, -3.98], ["In", -2.08, 1.37, -3.96], ["In", 0.0, -4.4, 1.59], ["Se", -3.93, 0.12, -2.57], ["In", 2.11, 1.4, -3.96], ["Se", 2.05, -3.31, -2.74], ["Se", -2.06, -3.34, -2.79]], "-1": [["Se", 2.19, 1.26, -0.32], ["Se", -2.19, 1.3, -0.21], ["Se", -0.01, -2.55, -0.24], ["Se", -0.04, 0.04, -2.74], ["In", 1.79, -1.03, 1.81], ["In", -0.04, 2.04, 1.83], ["In", -1.8, -1.01, 1.85], ["Se", -3.88, -2.22, 0.45], ["Se", 3.87, -2.25, 0.46], ["Se", -0.03, 4.48, 0.51], ["In", 2.03, 1.23, -3.98], ["In", -0.11, -2.39, -3.96], ["In", -2.17, 1.18, -3.97], ["In", 3.84, 2.26, 1.49], ["In", -0.02, -4.51, 1.55], ["In", -3.91, 2.26, 1.58]]}}}, "notes": {"on all the methods": ["Charges from +5 to −3 were calculated, in a supercell of 48 atoms whose images lie 11.9 Å apart. There, at one mean-value k-point, away from Γ, VASP relaxed 127 defect structures with PBEsol, and then, with r²SCAN+rVV10, the best at each charge that the defect held. A relaxation stops, often at its first step in the second functional, once it is predicted to gain under 4 meV more in the first or 8 meV in the second (16 after its first step), and that gain is counted. One that runs out of steps may have up to 50 meV left. The size correction (after Kumagai and Oba) uses a static permittivity of 7.6 to 10.7 by axis. Of the structures in PBEsol, 60 began from random places, at charges of +3, +2, +1, 0 and −1, and two of these came to no usable end. Where PBEsol left other forms near the best there, the lowest few were relaxed in r²SCAN+rVV10 too. Last, eight in PBEsol began from the best structure of a nearby charge. That stage, with its finds carried to nearby charges, lowered the first supercell's own state by 0.06 eV at 0.", "Only its likeliest places and some random ones were calculated, so a lower one may have been missed.", "A guest that takes a host atom's site, and leaves that atom between the others, can count as this defect too, but the search often misses such forms. The values aren't compared with those of the two as separate defects, which may cost less.", "Only the nearest neighbours are listed, so longer bonds may be left out.", "Every value leaves out spin–orbit coupling, which in r²SCAN+rVV10 narrows the host's gap by 0.02 eV (3%). It is strong in the 5d shell of Ta, so any level or spin that involves that shell is less sure.", "The host was relaxed with its symmetry kept. On a coarser k-mesh that both codes took, VASP's gap with the supercell's PAW files differs from our DFT code's in HSE06 by −0.017 eV (−1.5%), and in DD-RSH-CAM by −0.008 eV (−0.5%).", "DD-RSH-CAM's share of exact exchange comes from the electronic permittivity in r²SCAN, and wasn't made self-consistent. Fitted to the screening in the random-phase approximation on r²SCAN's bands, its inverse range is 1.18 Å⁻¹.", "The search can still miss a lower structure. In 91 settled defects of a random sample, twelve further random starting structures at each charge that they held lowered the least energy at some Fermi level by over 0.1 eV in 11, in r²SCAN's first supercell. The median of those falls was 0.4 eV (17% of the gap), and the largest 1.9 eV. Counting unstable charges too, 27 of 424 states fell by over 0.1 eV. This record's values include no such further random structures.", "At a charge of 0, the stage with random starts replaced the search's earlier state, for a gain of under 0.5 eV. That earlier state didn't go on to any larger supercell or hybrid, where it could be the lower. ", "To scale any error here, 0.1 eV is 8.7% of this crystal's gap in HSE06. The tests and other runs of ours that the methods' notes cite mostly used earlier builds of the programs."], "on r²SCAN+rVV10": ["Aligned by the mean electrostatic potential, HSE06's valence-band top lies 0.20 eV below r²SCAN+rVV10's, and its conduction-band bottom 0.17 eV above r²SCAN+rVV10's, whose gap is 0.79 eV with the supercell's settings. Unless it is said below, a deep level stays put while those edges move, so its depth changes by that edge's shift.", "With r²SCAN+rVV10, VASP also relaxed the states that are stable or nearly so in a larger supercell, of 128 atoms whose images lie 16.1 Å apart, and corrected them likewise. That changed their energies by −0.10 eV at +3, −0.03 eV at +2, +0.05 eV at +1, +0.06 eV at 0 and 0.00 eV at −1. In that cell they and the perfect crystal were last relaxed with four k-points in place of one, which by itself changed their energies by up to 0.02 eV. The results include those changes, while the structures and the relaxation that follows a capture are the first cell's. Any other charge takes the change of the nearest one that was repeated. Counting from the valence-band top, the first cell alone gave (+3/+2) at 0.18 eV; (+2/+1) at 0.79 eV; (+1/0) at 0.90 eV; (0/−1) at 1.01 eV.", "At a charge of +3, with two unpaired electrons and 82% of the atoms' spin on one Ta, it has 6 Se at 2.66 to 2.75 Å and 1 In at 3.23 Å. At a charge of +2, with three unpaired electrons and 82% of the atoms' spin on one Ta, it has 6 Se at 2.68 to 2.79 Å and 1 In at 3.14 Å. At a charge of +1, with two unpaired electrons and 72% of the atoms' spin on one Ta, it has 6 Se at 2.63 to 2.93 Å and 1 In at 2.71 Å. At a charge of 0, with one unpaired electron and 61% of the atoms' spin on one Ta, it has 4 Se at 2.49 to 2.73 Å and 3 In at 2.76 to 2.97 Å, and one Se atom has moved 0.7 Å off its site. At a charge of −1, it has 4 Se at 2.54 to 2.74 Å and 3 In at 2.74 to 2.77 Å, and 3 Se atoms have moved 0.6 to 0.7 Å off their sites.", "From its element at 0 K, whatever else that would form, it costs 0.36 eV less.", "At a charge of +1 the defect can capture a hole from the valence-band top, which frees 0.87 eV. The atoms then move, by 9.8 amu^½ Å in mass-weighted distance, and give 0.68 eV to phonons, so the emission peaks at 0.19 eV. Of that relaxation, 0.11 eV is the correction for the cell's size, mostly for the ions' polarisation beyond it. The motion and its forces are only those within the cell. By the forces that set off that motion, the phonons' mean energy is 10 meV, and so the Huang–Rhys factor is 66. That makes the band 0.20 eV wide at half its height in the cold, and 0.44 eV at 300 K. The two states' parabolas cross 0.01 eV up, which is the classical barrier to capture without light. Any error in HSE06's gap passes into these energies. Stiff modes rule the phonons' mean energy, so the Huang–Rhys factor is a lower bound. This isn't the light of a transition within Ta's own d or f shells, which wasn't calculated. By these energies so much of what the capture frees goes to phonons that it would hardly give light, so its peak and width are only for information. In our tests of an earlier version of this method in GaN, emission peaks were 0.15 to 0.9 eV too low, or 4 to 26% of its gap.", "Where Ta has a partly filled d or f shell, its levels are less sure, since r²SCAN misplaces such a shell. The spin isn't settled, since in the first supercell, with three unpaired electrons the charge of 0 lies only about 0.08 eV higher than with one. That near the valence-band top, and at so high a charge, (+3/+2) may not lie in the gap at all, given the error of the correction for the cell's size.", "With the Fermi level at the valence-band top, the formation energy is 3.43 eV at a charge of +5 and 8.34 eV at −3. By these runs those charges are never stable, and in a larger cell the defect may not keep them.", "The size correction reaches 2.8 eV in the first supercell, so the energy at a charge of +4 and +3 is less sure. The charges +1 and 0 are stable by 0.02 eV at most, which is within this method's error, so they may not all be stable.", "The chemical potentials rest on energies at 0 K in r²SCAN+rVV10, by our DFT code, of the elements, the host and any competing phases, each relaxed within its symmetry and searched for lower magnetic states in small cells. Those phases were picked from lists of known and predicted crystals by earlier calculations and learned potentials' estimates, so one may have been missed. Unmeasured cells that seem to be only the host with a little of the guest weren't counted."], "on HSE06": ["Our DFT code then relaxed the perfect cell and 13 of the defect's structures in HSE06, on the same lattice but without dispersion forces. The perfect cell's atoms moved by up to 0.02 Å, which gained 0.04 eV, and the defect's structures were given the same moves beforehand. The valence-band top and the gap of 1.15 eV are HSE06's by our DFT code for the crystal's own cell, whose atoms were relaxed likewise, but on a k-mesh and with its symmetry kept. That narrowed the gap by 0.01 eV.", "At each structure's end our DFT code searched for a lower electronic state, with the net spin free. The atoms were held in that search, so it can miss a state that is lower only once they have moved. For the states that count it found none more than 0.03 eV lower.", "At a charge of 0 the defect was also relaxed from the structure and spin that it has in DD-RSH-CAM, which gave no clearly lower state that it holds tightly.", "With r²SCAN+rVV10, VASP also relaxed the states that are stable or nearly so in a larger supercell, of 128 atoms whose images lie 16.1 Å apart, and corrected them likewise. That changed their energies by −0.10 eV at +3, −0.03 eV at +2, +0.05 eV at +1, +0.06 eV at 0 and 0.00 eV at −1. In that cell they and the perfect crystal were last relaxed with four k-points in place of one, which by itself changed their energies by up to 0.02 eV. HSE06 wasn't run in that cell, and its energies at those charges are given the same changes. Any other charge takes the change of the nearest one that was repeated.", "As the Fermi level rises through the gap, the defect's charge goes from +3 to +2, then −1. (+3/+2) lies 0.23 eV above the valence-band top and 0.92 eV below the conduction-band bottom. (+2/−1) lies 1.00 eV above the valence-band top and 0.14 eV below the conduction-band bottom. It takes more than one electron at once, but there the charge +1 lies 0.02 eV higher and 0 lies 0.02 eV higher, so near that a negative U isn't shown.", "Counting from the valence-band top, the study from r²SCAN+rVV10's energies, in HSE06's gap of 1.16 eV on r²SCAN's structure, has (+3/+2) at 0.25 eV; (+2/+1) at 0.87 eV; (+1/0) at 0.91 eV; (0/−1) at 0.95 eV.", "At a charge of +3, with two unpaired electrons and 74% of the atoms' spin on one Ta, it has 6 Se at 2.67 to 2.74 Å and 1 In at 3.23 Å. At a charge of +2, with three unpaired electrons and 69% of the atoms' spin on one Ta, it has 6 Se at 2.69 to 2.79 Å and 1 In at 3.13 Å. At a charge of −1, it has 4 Se at 2.54 to 2.75 Å and 3 In at 2.74 Å, and 3 Se atoms have moved 0.6 to 0.8 Å off their sites.", "The defect's own relaxation in HSE06 gained 0.04 eV at +5, 0.02 eV at +4, 0.01 eV at +3, 0.01 eV at +2, 0.02 eV at +1, 0.02 eV at 0, 0.01 eV at −1, 0.01 eV at −2 and 0.02 eV at −3.", "At a charge of +3 the defect can capture an electron from the conduction-band bottom, which frees 0.92 eV. The atoms then move, by 2.3 amu^½ Å in mass-weighted distance, and give 0.10 eV to phonons, so the emission peaks at 0.81 eV. Of that relaxation, 0.02 eV is the correction for the cell's size, mostly for the ions' polarisation beyond it. The motion and its forces are only those within the cell. They relax too little within the cell for the phonons' energy to be told from noise, but by a classical estimate the band is 0.17 eV wide at half its height at 300 K. As it came, that energy is 20 meV, for a Huang–Rhys factor of 5.2, which is only for information. The two states' parabolas cross 1.6 eV up, which is the classical barrier to capture without light. Any error in HSE06's gap passes into these energies. This isn't the light of a transition within Ta's own d or f shells, which wasn't calculated. With so little relaxation the barrier can't be told from noise either. This hybrid's light, as it's calculated here, wasn't checked against measurement.", "Where Ta has a partly filled d or f shell, its levels are less sure, since its starting structures and spins come from semilocal functionals, and a hybrid too can misplace such a shell. That near the valence-band top, and at so high a charge, (+3/+2) may not lie in the gap at all, given the error of the correction for the cell's size."], "on DD-RSH-CAM": ["Our DFT code then relaxed the perfect cell and twelve of the defect's structures in DD-RSH-CAM, on the same lattice but without dispersion forces. The perfect cell's atoms moved by up to 0.01 Å, which gained 0.04 eV, and the defect's structures were given the same moves beforehand. The valence-band top and the gap of 1.45 eV are DD-RSH-CAM's by our DFT code for the crystal's own cell, whose atoms were relaxed likewise, but on a k-mesh and with its symmetry kept. That narrowed the gap by 0.03 eV. DD-RSH-CAM's share of exact exchange falls from 100% at short range to 14% at long range, which is the inverse of the crystal's electronic permittivity, and is half way between at 0.4 Å.", "At each structure's end our DFT code searched for a lower electronic state, with the net spin free. The atoms were held in that search, so it can miss a state that is lower only once they have moved. For the states that count it found none more than 0.03 eV lower.", "With r²SCAN+rVV10, VASP also relaxed the states that are stable or nearly so in a larger supercell, of 128 atoms whose images lie 16.1 Å apart, and corrected them likewise. That changed their energies by −0.10 eV at +3, −0.03 eV at +2, +0.05 eV at +1, +0.06 eV at 0 and 0.00 eV at −1. In that cell they and the perfect crystal were last relaxed with four k-points in place of one, which by itself changed their energies by up to 0.02 eV. DD-RSH-CAM wasn't run in that cell, and its energies at those charges are given the same changes. Any other charge takes the change of the nearest one that was repeated.", "As the Fermi level rises through the gap, the defect's charge goes from +3 to +2, then 0, then −1. (+3/+2) lies 0.29 eV above the valence-band top and 1.15 eV below the conduction-band bottom. (+2/0) lies 1.19 eV above the valence-band top and 0.25 eV below the conduction-band bottom. It takes more than one electron at once, but there the charge +1 lies 0.07 eV higher, so near that a negative U isn't shown. (0/−1) lies 1.31 eV above the valence-band top and 0.14 eV below the conduction-band bottom.", "Counting from the valence-band top, the study from r²SCAN+rVV10's energies, in HSE06's gap of 1.2 eV, has (+3/+2) at 0.25 eV; (+2/+1) at 0.87 eV; (+1/0) at 0.91 eV; (0/−1) at 0.95 eV. That puts (+3/+2) 0.91 eV, (+2/+1) 0.29 eV, (+1/0) 0.24 eV and (0/−1) 0.21 eV below HSE06's conduction-band bottom.", "At a charge of +3, with two unpaired electrons and 76% of the atoms' spin on one Ta, it has 6 Se at 2.67 to 2.74 Å and 1 In at 3.24 Å. At a charge of +2, with three unpaired electrons and 70% of the atoms' spin on one Ta, it has 6 Se at 2.70 to 2.79 Å and 1 In at 3.14 Å. At a charge of 0, with three unpaired electrons and 63% of the atoms' spin on one Ta, it has 6 Se at 2.61 to 2.90 Å and 1 In at 3.05 Å, and one In atom has moved 1.1 Å off its site. At a charge of −1, it has 4 Se at 2.54 to 2.74 Å and 3 In at 2.76 Å, and 3 Se atoms have moved 0.6 to 0.7 Å off their sites.", "The defect's own relaxation in DD-RSH-CAM gained 0.02 eV at +5, 0.01 eV at +4, 0.01 eV at +3, 0.01 eV at +2, 0.02 eV at +1, 0.02 eV at 0, 0.01 eV at −1, 0.01 eV at −2 and 0.02 eV at −3.", "The following capture's numbers are only for information, and aren't settled, since one of its two states isn't counted as stable. At a charge of 0 the defect can capture a hole from the valence-band top, which frees 1.12 eV. The atoms then move, by 12.9 amu^½ Å in mass-weighted distance, and give 0.46 eV to phonons, so the emission peaks at 0.65 eV. Of that relaxation, 0.06 eV is the correction for the cell's size, mostly for the ions' polarisation beyond it. The motion and its forces are only those within the cell. Any error in DD-RSH-CAM's gap passes into these energies. So this capture's relaxation may include a step from one well to another, which one pair of parabolas doesn't describe, and no phonon energy, Huang–Rhys factor, barrier or width is given. This capture is at the level (+1/0), 1.12 eV above the valence-band top and 0.33 eV below the conduction-band bottom. That isn't among the levels above, since the state at a charge of +1 misses being stable by 0.07 eV where it comes nearest. In that state, with two unpaired electrons and 72% of the atoms' spin on one Ta, it has 6 Se at 2.65 to 2.94 Å and 1 In at 2.70 Å.", "Where Ta has a partly filled d or f shell, its levels are less sure, since its starting structures and spins come from semilocal functionals, and a hybrid too can misplace such a shell. That near the valence-band top, and at so high a charge, (+3/+2) may not lie in the gap at all, given the error of the correction for the cell's size."]}, "run_times": ["HSE06 single point, with a search for lower states, in our DFT code, 2 runs (48 to 49 atoms): 154 to 397 s each on 8 vCPUs (AMD EPYC).", "HSE06 relaxation, with a search for lower states, in our DFT code, 14 runs (48 to 49 atoms): 122 to 1,996 s each on 8 vCPUs (AMD EPYC, Intel Xeon).", "HSE06 band edges of the host in our DFT code (4 atoms): 7 s on 16 vCPUs (AMD EPYC).", "HSE06 relaxation of the host's own cell in our DFT code (4 atoms): 19 s on 8 vCPUs (Intel Xeon).", "HSE06 band edges of the host in our DFT code (4 atoms): 14 s on 8 vCPUs (Intel Xeon).", "DD-RSH-CAM single point, with a search for lower states, in our DFT code, 2 runs (48 to 49 atoms): 212 to 746 s each on 8 vCPUs (AMD EPYC).", "DD-RSH-CAM relaxation, with a search for lower states, in our DFT code, 14 runs (48 to 49 atoms): 170 to 3,135 s each on 8 vCPUs (AMD EPYC, Intel Xeon).", "DD-RSH-CAM band edges of the host in our DFT code (4 atoms): 10 s on 16 vCPUs (AMD EPYC).", "DD-RSH-CAM relaxation of the host's own cell in our DFT code (4 atoms): 23 s on 8 vCPUs (Intel Xeon).", "DD-RSH-CAM band edges of the host in our DFT code (4 atoms): 13 s on 8 vCPUs (AMD EPYC).", "HSE06 single point of a reference in our DFT code (1 atoms): 13 s on 8 vCPUs (AMD EPYC).", "r²SCAN+rVV10 single point, with a search for lower states, in our DFT code, 6 runs (48 to 49 atoms): 53 to 498 s each on 8 vCPUs (AMD EPYC, Intel Xeon).", "r²SCAN+rVV10 single point of a reference in our DFT code (1 atoms): 7 s on 8 vCPUs (Intel Xeon).", "G₀W₀ of the host in our DFT code (4 atoms): 77 s on 16 vCPUs (Intel Xeon).", "G₀W₀ of a doped supercell in our DFT code (49 atoms): 143 s on 16 vCPUs (Intel Xeon)."]}